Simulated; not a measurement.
{"series": "On fluorinated monoclinic HfO₂(-111), with 18.3 F per nm², one Hf atom takes one Me₂amd after another", "what_changes": "their number", "about": "These values are gathered from the members' own records, and the series may have further members that aren't given here. A pair of members is compared in the methods that have both. The methods disagree on it if two put it in opposite orders, each by more than any stated margin, and it's otherwise too close to tell if one is within that margin. Signs are counted likewise. A percentage is null where the mean size is within the margin. Agreement between methods doesn't show that they're right.", "quantities": [{"quantity": "the energy to take up the last ligand from its acid, in eV", "methods_and_checks": ["A model of a step in thermal atomic layer etching. Materials and reagents are varied systematically, so this pair needn't be a known or workable etch. Each value is the energy of its equation's right side less the left, so a large positive one is a very unfavourable step. What isn't in square brackets is a gas. Each gas is the one written molecule, though some would condense or form dimers, as those of Al and Ga do strongly. Plane-wave PAW DFT, with no zero-point terms. Learned potentials proposed the structures, r²SCAN+rVV10 converged them, and any other method is a single point on those. RPBE has no dispersion term, so can put a state that dispersion binds, as it does a large adsorbed molecule, far too high. This sort missed our check against the temperatures at which chlorosilanes and TiCl₄ begin to etch fluoride powders, which tests only an order. Over 17 cases, the energy of an atom's whole removal from one flat face in r²SCAN+rVV10 put 28 of 38 like pairs (74%) in the measured order, where the mark was 75% and chance gives 50%. Those cases rest on seven slabs, and no other ligand or sort of surface was tested. With two or more ligands on the atom, one search alone can miss a far lower form. "], "members": [{"member": "1", "note": "[surface] + H(Me₂amd) → [Hf with 1 Me₂amd] + HF. It starts from a rebuilt surface, 1.19 eV below the prepared one in r²SCAN+rVV10, in which the Hf atom has already come out onto the surface, 6.3 Å from its site, and has 6 F as neighbours. An O and an F have also traded sites 8 Å from that atom, which gives 0.2 eV of that gain. With 1 Me₂amd, 1 of the surface's own O has changed site. That state's energy includes this, on which the methods can differ much. With 1 Me₂amd, the Hf atom has moved 6.3 Å from its place in the rebuilt surface. Me₂amd is N,N'-dimethylacetamidinate. The whole face can rebuild to a lower form. Its own record lists a doubt.", "r²SCAN+rVV10": -0.5, "HSE06-D3(BJ)": -0.5, "rev-vdW-DF2": -0.2, "RPBE": 1.2, "ωB97M-V": -0.59}, {"member": "2", "note": "[Hf with 1 Me₂amd] + H(Me₂amd) → [Hf with 2 Me₂amd] + HF. It starts from a rebuilt surface, 1.19 eV below the prepared one in r²SCAN+rVV10, in which the Hf atom has already come out onto the surface, 6.3 Å from its site, and has 6 F as neighbours. An O and an F have also traded sites 8 Å from that atom, which gives 0.2 eV of that gain. With 1 Me₂amd, 1 of the surface's own O has changed site. That state's energy includes this, on which the methods can differ much. With 1 Me₂amd, the Hf atom has moved 6.3 Å from its place in the rebuilt surface. With 2 Me₂amd, 1 of the surface's own O has changed site. That state's energy includes this, on which the methods can differ much. Me₂amd is N,N'-dimethylacetamidinate. The whole face can rebuild to a lower form. Its own record lists a doubt.", "r²SCAN+rVV10": -0.03, "HSE06-D3(BJ)": -0.27, "rev-vdW-DF2": 0.01, "RPBE": 0.65, "ωB97M-V": -0.1}, {"member": "3", "note": "[Hf with 2 Me₂amd] + H(Me₂amd) → [Hf with 3 Me₂amd] + HF. It starts from a rebuilt surface, 1.19 eV below the prepared one in r²SCAN+rVV10, in which the Hf atom has already come out onto the surface, 6.3 Å from its site, and has 6 F as neighbours. An O and an F have also traded sites 8 Å from that atom, which gives 0.2 eV of that gain. With 2 Me₂amd, 1 of the surface's own O has changed site. That state's energy includes this, on which the methods can differ much. With 3 Me₂amd, 1 of the surface's own O has changed site. That state's energy includes this, on which the methods can differ much. Me₂amd is N,N'-dimethylacetamidinate. The whole face can rebuild to a lower form. Its own record lists a doubt.", "r²SCAN+rVV10": 0.49, "HSE06-D3(BJ)": 0.51, "rev-vdW-DF2": 0.6, "RPBE": 2.11, "ωB97M-V": 0.33}], "agreement": {"margin": 0.03, "all methods but RPBE": {"on_each_member's_sign": {"agree": 2, "disagree": 0, "too_close_to_tell": 1}, "on_each_pair's_order": {"agree": 3, "disagree": 0}}, "all methods": {"on_each_member's_sign": {"agree": 1, "disagree": 2}, "on_each_pair's_order": {"agree": 2, "disagree": 1}}, "HSE06-D3(BJ) against r²SCAN+rVV10": {"on_each_member's_sign": {"agree": 2, "disagree": 0, "too_close_to_tell": 1}, "on_each_pair's_order": {"agree": 3, "disagree": 0}, "mean_difference": -0.0733, "mean_absolute_difference_as_percent_of_the_mean_size": 25.5, "mean_absolute_difference_in_changes_between_members_as_percent_of_their_mean_size": 26.3}, "rev-vdW-DF2 against r²SCAN+rVV10": {"on_each_member's_sign": {"agree": 2, "disagree": 0, "too_close_to_tell": 1}, "on_each_pair's_order": {"agree": 3, "disagree": 0}, "mean_difference": 0.15, "mean_absolute_difference_as_percent_of_the_mean_size": 44.1, "mean_absolute_difference_in_changes_between_members_as_percent_of_their_mean_size": 26.3}, "ωB97M-V against r²SCAN+rVV10": {"on_each_member's_sign": {"agree": 2, "disagree": 0, "too_close_to_tell": 1}, "on_each_pair's_order": {"agree": 3, "disagree": 0}, "mean_difference": -0.107, "mean_absolute_difference_as_percent_of_the_mean_size": 31.4, "mean_absolute_difference_in_changes_between_members_as_percent_of_their_mean_size": 9.1}, "RPBE against r²SCAN+rVV10": {"on_each_member's_sign": {"agree": 1, "disagree": 1, "too_close_to_tell": 1}, "on_each_pair's_order": {"agree": 2, "disagree": 1}, "mean_difference": 1.33, "mean_absolute_difference_as_percent_of_the_mean_size": 392.2, "mean_absolute_difference_in_changes_between_members_as_percent_of_their_mean_size": 103.0}}}, {"quantity": "the energy for the atom to leave with its ligands, in eV", "methods_and_checks": ["A model of a step in thermal atomic layer etching. Materials and reagents are varied systematically, so this pair needn't be a known or workable etch. Each value is the energy of its equation's right side less the left, so a large positive one is a very unfavourable step. What isn't in square brackets is a gas. Each gas is the one written molecule, though some would condense or form dimers, as those of Al and Ga do strongly. Plane-wave PAW DFT, with no zero-point terms. Learned potentials proposed the structures, r²SCAN+rVV10 converged them, and any other method is a single point on those. RPBE has no dispersion term, so can put a state that dispersion binds, as it does a large adsorbed molecule, far too high. This sort missed our check against the temperatures at which chlorosilanes and TiCl₄ begin to etch fluoride powders, which tests only an order. Over 17 cases, the energy of an atom's whole removal from one flat face in r²SCAN+rVV10 put 28 of 38 like pairs (74%) in the measured order, where the mark was 75% and chance gives 50%. Those cases rest on seven slabs, and no other ligand or sort of surface was tested. With two or more ligands on the atom, one search alone can miss a far lower form. "], "members": [{"member": "1", "note": "[Hf with 1 Me₂amd] → [vacancy] + HfF₃(Me₂amd). It starts from a rebuilt surface, 1.19 eV below the prepared one in r²SCAN+rVV10, in which the Hf atom has already come out onto the surface, 6.3 Å from its site, and has 6 F as neighbours. An O and an F have also traded sites 8 Å from that atom, which gives 0.2 eV of that gain. With 1 Me₂amd, 1 of the surface's own O has changed site. That state's energy includes this, on which the methods can differ much. With 1 Me₂amd, the Hf atom has moved 6.3 Å from its place in the rebuilt surface. The whole face can rebuild to a lower form. Its own record lists a doubt.", "r²SCAN+rVV10": 3.47, "HSE06-D3(BJ)": 3.22, "rev-vdW-DF2": 2.63, "RPBE": 0.28, "ωB97M-V": 3.6}, {"member": "2", "note": "[Hf with 2 Me₂amd] → [vacancy] + HfF₂(Me₂amd)₂. It starts from a rebuilt surface, 1.19 eV below the prepared one in r²SCAN+rVV10, in which the Hf atom has already come out onto the surface, 6.3 Å from its site, and has 6 F as neighbours. An O and an F have also traded sites 8 Å from that atom, which gives 0.2 eV of that gain. With 2 Me₂amd, 1 of the surface's own O has changed site. That state's energy includes this, on which the methods can differ much. The whole face can rebuild to a lower form. Its own record lists a doubt.", "r²SCAN+rVV10": 3.96, "HSE06-D3(BJ)": 3.88, "rev-vdW-DF2": 3.09, "RPBE": 0.4, "ωB97M-V": 4.07}, {"member": "3", "note": "[Hf with 3 Me₂amd] → [vacancy] + HfF(Me₂amd)₃. It starts from a rebuilt surface, 1.19 eV below the prepared one in r²SCAN+rVV10, in which the Hf atom has already come out onto the surface, 6.3 Å from its site, and has 6 F as neighbours. An O and an F have also traded sites 8 Å from that atom, which gives 0.2 eV of that gain. With 3 Me₂amd, 1 of the surface's own O has changed site. That state's energy includes this, on which the methods can differ much. The whole face can rebuild to a lower form. Its own record lists a doubt.", "r²SCAN+rVV10": 4.06, "HSE06-D3(BJ)": 3.97, "rev-vdW-DF2": 3.1, "RPBE": -0.55, "ωB97M-V": 4.3}], "agreement": {"margin": 0.03, "all methods but RPBE": {"on_each_member's_sign": {"agree": 3, "disagree": 0}, "on_each_pair's_order": {"agree": 2, "disagree": 0, "too_close_to_tell": 1}}, "all methods": {"on_each_member's_sign": {"agree": 2, "disagree": 1}, "on_each_pair's_order": {"agree": 1, "disagree": 2}}, "HSE06-D3(BJ) against r²SCAN+rVV10": {"on_each_member's_sign": {"agree": 3, "disagree": 0}, "on_each_pair's_order": {"agree": 3, "disagree": 0}, "mean_difference": -0.14, "mean_absolute_difference_as_percent_of_the_mean_size": 3.7, "mean_absolute_difference_in_changes_between_members_as_percent_of_their_mean_size": 28.8}, "rev-vdW-DF2 against r²SCAN+rVV10": {"on_each_member's_sign": {"agree": 3, "disagree": 0}, "on_each_pair's_order": {"agree": 2, "disagree": 0, "too_close_to_tell": 1}, "mean_difference": -0.89, "mean_absolute_difference_as_percent_of_the_mean_size": 23.2, "mean_absolute_difference_in_changes_between_members_as_percent_of_their_mean_size": 20.3}, "ωB97M-V against r²SCAN+rVV10": {"on_each_member's_sign": {"agree": 3, "disagree": 0}, "on_each_pair's_order": {"agree": 3, "disagree": 0}, "mean_difference": 0.16, "mean_absolute_difference_as_percent_of_the_mean_size": 4.2, "mean_absolute_difference_in_changes_between_members_as_percent_of_their_mean_size": 22.0}, "RPBE against r²SCAN+rVV10": {"on_each_member's_sign": {"agree": 2, "disagree": 1}, "on_each_pair's_order": {"agree": 1, "disagree": 2}, "mean_difference": -3.79, "mean_absolute_difference_as_percent_of_the_mean_size": 98.9, "mean_absolute_difference_in_changes_between_members_as_percent_of_their_mean_size": 240.7}}}, {"quantity": "the energy of the whole removal from this site, in eV", "methods_and_checks": ["A model of a step in thermal atomic layer etching. Materials and reagents are varied systematically, so this pair needn't be a known or workable etch. Each value is the energy of its equation's right side less the left, so a large positive one is a very unfavourable step. What isn't in square brackets is a gas. Each gas is the one written molecule, though some would condense or form dimers, as those of Al and Ga do strongly. Plane-wave PAW DFT, with no zero-point terms. Learned potentials proposed the structures, r²SCAN+rVV10 converged them, and any other method is a single point on those. RPBE has no dispersion term, so can put a state that dispersion binds, as it does a large adsorbed molecule, far too high. This sort missed our check against the temperatures at which chlorosilanes and TiCl₄ begin to etch fluoride powders, which tests only an order. Over 17 cases, the energy of an atom's whole removal from one flat face in r²SCAN+rVV10 put 28 of 38 like pairs (74%) in the measured order, where the mark was 75% and chance gives 50%. Those cases rest on seven slabs, and no other ligand or sort of surface was tested. With two or more ligands on the atom, one search alone can miss a far lower form. "], "members": [{"member": "1", "note": "[surface] + H(Me₂amd) → [vacancy] + HfF₃(Me₂amd) + HF. It starts from a rebuilt surface, 1.19 eV below the prepared one in r²SCAN+rVV10, in which the Hf atom has already come out onto the surface, 6.3 Å from its site, and has 6 F as neighbours. An O and an F have also traded sites 8 Å from that atom, which gives 0.2 eV of that gain. The whole face can rebuild to a lower form. Its own record lists a doubt.", "r²SCAN+rVV10": 2.97, "HSE06-D3(BJ)": 2.72, "rev-vdW-DF2": 2.43, "RPBE": 1.48, "ωB97M-V": 3.01}, {"member": "2", "note": "[surface] + 2 H(Me₂amd) → [vacancy] + HfF₂(Me₂amd)₂ + 2 HF. It starts from a rebuilt surface, 1.19 eV below the prepared one in r²SCAN+rVV10, in which the Hf atom has already come out onto the surface, 6.3 Å from its site, and has 6 F as neighbours. An O and an F have also traded sites 8 Å from that atom, which gives 0.2 eV of that gain. The whole face can rebuild to a lower form. Its own record lists a doubt.", "r²SCAN+rVV10": 3.42, "HSE06-D3(BJ)": 3.11, "rev-vdW-DF2": 2.9, "RPBE": 2.25, "ωB97M-V": 3.39}, {"member": "3", "note": "[surface] + 3 H(Me₂amd) → [vacancy] + HfF(Me₂amd)₃ + 3 HF. It starts from a rebuilt surface, 1.19 eV below the prepared one in r²SCAN+rVV10, in which the Hf atom has already come out onto the surface, 6.3 Å from its site, and has 6 F as neighbours. An O and an F have also traded sites 8 Å from that atom, which gives 0.2 eV of that gain. The whole face can rebuild to a lower form. Its own record lists a doubt.", "r²SCAN+rVV10": 4.02, "HSE06-D3(BJ)": 3.71, "rev-vdW-DF2": 3.5, "RPBE": 3.41, "ωB97M-V": 3.95}], "agreement": {"margin": 0.03, "all methods but RPBE": {"on_each_member's_sign": {"agree": 3, "disagree": 0}, "on_each_pair's_order": {"agree": 3, "disagree": 0}}, "all methods": {"on_each_member's_sign": {"agree": 3, "disagree": 0}, "on_each_pair's_order": {"agree": 3, "disagree": 0}}, "HSE06-D3(BJ) against r²SCAN+rVV10": {"on_each_member's_sign": {"agree": 3, "disagree": 0}, "on_each_pair's_order": {"agree": 3, "disagree": 0}, "mean_difference": -0.29, "mean_absolute_difference_as_percent_of_the_mean_size": 8.4, "mean_absolute_difference_in_changes_between_members_as_percent_of_their_mean_size": 5.7}, "rev-vdW-DF2 against r²SCAN+rVV10": {"on_each_member's_sign": {"agree": 3, "disagree": 0}, "on_each_pair's_order": {"agree": 3, "disagree": 0}, "mean_difference": -0.527, "mean_absolute_difference_as_percent_of_the_mean_size": 15.2, "mean_absolute_difference_in_changes_between_members_as_percent_of_their_mean_size": 1.9}, "ωB97M-V against r²SCAN+rVV10": {"on_each_member's_sign": {"agree": 3, "disagree": 0}, "on_each_pair's_order": {"agree": 3, "disagree": 0}, "mean_difference": -0.02, "mean_absolute_difference_as_percent_of_the_mean_size": 1.3, "mean_absolute_difference_in_changes_between_members_as_percent_of_their_mean_size": 10.5}, "RPBE against r²SCAN+rVV10": {"on_each_member's_sign": {"agree": 3, "disagree": 0}, "on_each_pair's_order": {"agree": 3, "disagree": 0}, "mean_difference": -1.09, "mean_absolute_difference_as_percent_of_the_mean_size": 31.4, "mean_absolute_difference_in_changes_between_members_as_percent_of_their_mean_size": 83.8}}}]}